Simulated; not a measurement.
{"formula": "Mg3CdO4", "space_group": "Pmn2_1", "property": "spin–orbit splittings at the band edges", "method": {"name": "r²SCAN with spin–orbit coupling", "program": "dft", "known_error": "In our tests on 11 semiconductors with no atom heavier than tellurium, r²SCAN's split-off energies were typically 5% under the measured ones (in Carrier and Wei, arXiv:cond-mat/0403409), while its gaps are usually too narrow, and its spin splittings have had only one test against measurement (Sakano et al., arXiv:1205.3005)."}, "notes": ["The bands, and so the gap, were made self-consistent with spin–orbit coupling, with no atom moved.", "Coordinates of k are in the reciprocal axes of the conventional cell.", "The remaining notes are on the crystal's structure and ground state.", "The gap in r²SCAN is typically 20 to 30% too narrow, by our tests."], "caution": "The crystal's structure or ground state is in some doubt; see the notes after the results.", "structure": {"cell": {"a": 6.705, "b": 5.798, "c": 5.269}, "sites": [["Mg", "2a", 0, 0.1748, 0], ["Mg", "4b", 0.2488, 0.6642, 0.0006], ["Cd", "2a", 0, 0.8355, 0.5057], ["O", "2a", 0, 0.1978, 0.6256], ["O", "2a", 0, 0.8402, 0.0797], ["O", "4b", 0.2311, 0.3457, 0.127]], "relaxed_in": "r²SCAN", "starting_structure": "a calculated one from the Alexandria database"}, "values": {"r²SCAN_gap_without_the_coupling_eV": 2.77, "r²SCAN_gap_with_the_coupling_eV": 2.77, "valence_top_at": "zone-boundary point k = (0.5, 0, 0.5)", "conduction_bottom_at": "Γ", "valence_spin_splitting_meV": 0, "conduction_spin_splitting_meV": 0, "conduction_spin_splitting_coefficient_α_eV_Å": "under 0.05"}, "ground_state": {"method": "r²SCAN", "program": "dft", "energy_above_hull_meV_per_atom": 106, "magnetic_order": "none"}, "notes_on_the_results": {"notes": ["Without the coupling, neither edge is a threefold level that lies clear of the other bands, so no split-off energy is given.", "Spins at the valence edge: the band's two branches lie within 1 meV of each other. At the zone-boundary point k = (0.5, 0, 0.5) the level is fourfold, or nearly, so no one linear coefficient describes it.", "Spins at the conduction edge: the band's two branches lie within 1 meV of each other. Near Γ they have no splitting that is linear in k, or one with a coefficient under 0.05 eV Å.", "The remaining notes are on the crystal's structure and ground state.", "Another structure of this formula, one built by analogy with a form of Ca₃CdO₄, in space group Cmmm, lies 29 meV per atom below the crystal."]}, "run_times": {"this_property": ["r²SCAN+SOC single point with band energies (16 atoms, 48 k-points, with a search for the band edges over many further k-points): 47 s on 16 vCPUs (AMD EPYC)."]}}